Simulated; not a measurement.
{"formula": "Ba4Ir3O10", "space_group": "P2_1/c", "property": "electronic permittivity and Born charges", "method": {"name": "HSE06 perturbation theory, with the ions held, on the structure from r²SCAN, in its magnetic order", "program": "dft", "known_error": "In our tests of HSE06 on 15 magnetic insulators, beside four in which it gave no value or didn't finish, the electronic permittivity was typically 6% from the measured one, and no crystal's mean error was much over 10%, except in two compounds of Eu, whose values were 20 and 51% too high, but no tested crystal had a moment on a 4d or 5d metal."}, "notes": ["HSE06, or a U, can also open a gap in a crystal that is really a metal, and an insulator's response then doesn't apply to it.", "The structure's stability wasn't tested in HSE06.", "The remaining notes are on the crystal's structure and ground state.", "Without a U, r²SCAN can turn an insulating oxide or halide with moments into a metal.", "r²SCAN can give a metal moments that are too large, or that the real one lacks, and can choose the wrong order."], "caution": "Some of these results are doubtful; see the notes after them.", "structure": {"cell": {"a": 7.274, "b": 13.117, "c": 5.786, "beta": 112.56}, "sites": [["Ba", "4e", 0.0833, 0.1374, 0.5354], ["Ba", "4e", 0.4843, 0.1103, 0.2381], ["Ir", "2a", 0, 0, 0], ["Ir", "4e", 0.2412, 0.6499, 0.6332], ["O", "4e", 0.0741, 0.151, 0.0224], ["O", "4e", 0.2224, 0.5256, 0.8393], ["O", "4e", 0.2114, 0.5416, 0.3662], ["O", "4e", 0.2367, 0.7273, 0.9318], ["O", "4e", 0.4695, 0.1491, 0.7296]], "relaxed_in": "r²SCAN", "starting_structure": "a measured one from the Crystallography Open Database"}, "values": {"electronic_permittivity": null, "refractive_index": null, "principal_refractive_indices": null, "birefringence": null, "reflectance_below_the_gap": null, "electronic_polarisability_Å3_per_formula_unit": null, "electronic_permittivity_tensor": null, "born_charges_e": null}, "ground_state": {"method": "r²SCAN", "program": "dft", "energy_above_hull_meV_per_atom": 0, "magnetic_order": "ferromagnetic", "kind_of_order_is_decided_in_this_method": false}, "notes_on_the_results": {"notes": ["The numbers that follow are only as calculated, and are too unsure to count as results. The response to a field didn't converge with the k-points of our usual mesh, and a run on a finer one gave no result.", "Electronic permittivity ε∞, with the ions held: 25.38 along b, and from 5.62 to 6.55 in the plane of a and c, with a mean of 12.52. Well below the gap and above the vibrations, the mean gives a refractive index of 3.538, and the birefringence is 2.667.", "Born charges in e, as means over directions, with their range over an element's sites: Ba +2.87 to +3.17, Ir −4.00 to +8.44, O −4.50 to +0.35.", "The crystal has no gap in r²SCAN, and a separate run found one of 0.68 eV in HSE06. In our tests on eight semiconductors of Ru or Ir, HSE06's gaps were 0.3 eV wider than measured on average, and r²SCAN's were the nearer in six. That gap is without spin–orbit coupling, which could narrow or close it.", "Where the gap without exact exchange is narrow or closed, as it is here, HSE06's electronic permittivity can be far off.", "The remaining notes are on the crystal's structure and ground state.", "The magnetic order is undecided, since the lowest states are too close to rank with confidence.", "Spin–orbit coupling takes the ground state's largest spin moment from 0.21 to 0.08 μB."]}, "run_times": {"this_property": ["HSE06 single point (34 atoms, 18 k-points, spin-polarised): 32 min on 16 vCPUs (AMD EPYC).", "HSE06 DFPT permittivity and Born charges with their ground state (34 atoms, 18 k-points, spin-polarised): 1.8 h on 32 vCPUs (AMD EPYC).", "PBEsol+U single point, 6 runs (34 atoms, 24 k-points, spin-polarised): 39 to 52 s each on 4 vCPUs (AMD EPYC), summing to 4.7 min.", "PBEsol+U single point (34 atoms, 168 k-points, spin-polarised): 1.8 min on 16 vCPUs (AMD EPYC).", "PBEsol+U search for the lowest filling of the orbitals (34 atoms, 6 k-points, spin-polarised, light settings): 81 s on 4 vCPUs (AMD EPYC).", "PBEsol+U single point with band energies, 3 runs (34 atoms, 168 k-points, spin-polarised): from 92 s (bands at 10 k-points) to 8.4 min (bands at 160 k-points) on 16 vCPUs (AMD EPYC), summing to 12 min.", "HSE06 DFPT permittivity and Born charges with their ground state, unfinished (34 atoms, 72 k-points, spin-polarised): 20 h on 32 vCPUs (AMD EPYC).", "Together these used 710 vCPU-hours."]}}